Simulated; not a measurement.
{"formula": "Sr3Fe3SbSi2O14", "space_group": "P321", "property": "band gap", "method": {"name": "HSE06, without phonons or spin–orbit coupling, but for the values that name the coupling", "program": "dft", "known_error": "In our tests on 44 magnetic insulators of 3d metals, HSE06 missed the measured gap, mostly an edge of absorption, by 0.7 eV on average, and was usually too wide."}, "notes": ["The least direct gap is taken within one spin.", "HSE06's band edges were sought on its k-mesh, at points where the ground state's bands lie at or near their edges, and where its own levels pointed to a narrower gap. So a place that symmetry doesn't fix is usually taken from those bands, and is only rough.", "Excitations within a partly filled d shell can absorb light far below this gap.", "That is with the moments along c, and is only an estimate, since a magnet's band edges may be other states in the two methods.", "Coordinates of k are in the reciprocal axes of the conventional cell.", "The remaining notes are on the crystal's structure and ground state.", "r²SCAN+U can choose the wrong magnetic order, or give one to a crystal that really has none."], "caution": "The crystal's structure or ground state is in some doubt; see the notes after the results.", "structure": {"cell": {"a": 8.329, "c": 5.166}, "sites": [["Sr", "3e", 0.4323, 0, 0], ["Fe", "3f", 0.7515, 0, 0.5], ["Sb", "1a", 0, 0, 0], ["Si", "2d", "1/3", "2/3", 0.4627], ["O", "2d", "1/3", "2/3", 0.7726], ["O", "6g", 0.0888, 0.2201, 0.7731], ["O", "6g", 0.1679, 0.6932, 0.3315]], "relaxed_in": "r²SCAN+U (U = 2.5 eV on Fe)", "starting_structure": "a calculated one from the Materials Cloud three-dimensional crystals database, as copied in the data set Massive Atomic Diversity"}, "values": {"band_gap_eV": 4.05, "gap_type": "between opposite spins", "valence_top_at": "L", "conduction_bottom_at": "K", "least_direct_gap_eV": 4.33, "least_direct_gap_at": "near k = (0.25, 0, 0.02)", "band_gap_with_spin_orbit_eV": 4.04, "sizes_of_the_largest_moments_within_atomic_spheres_μB": {"Fe": 3.87, "O": 0.16}}, "measured": ["Measured: ordered moment 4.31 μB (for Fe, 1.8 K, neutron powder diffraction)."], "ground_state": {"method": "r²SCAN+U", "program": "dft", "energy_above_hull_meV_per_atom": 0, "band_gap_eV": 2.98, "band_gap_with_spin_orbit_eV": 2.98, "magnetic_order": "ferrimagnetic", "kind_of_order_is_decided_in_this_method": false}, "notes_on_the_results": {"notes": ["The valence top is in the majority spin, and the conduction bottom in the other.", "The gap with spin–orbit coupling is HSE06's, less the 0.01 eV that the coupling takes from the gap in r²SCAN+U on this structure.", "The remaining notes are on the crystal's structure and ground state.", "The magnetic order is undecided, since most of the net moment is that of Fe spins, alone or in chains or layers, on which the other spins' couplings largely cancel, and no order was obtained that differs only in that these alternate.", "A non-collinear magnetic order, of which none was calculated, is likely to be lower."]}, "run_times": {"this_property": ["HSE06 single point with band energies (23 atoms, 36 k-points, bands at 4 k-points, spin-polarised): 5.1 min on 16 vCPUs (AMD EPYC)."]}}